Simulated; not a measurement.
{"material": "amorphous Si₃N₄ on 4H-SiC", "family": "amorphous insulators on GaN and silicon carbide", "design": {"channel": "4H-SiC", "host": "Si", "guest": "Si", "share": 0.4, "nitrogen": 1}, "what": "one periodic stack of amorphous Si₃N₄ and 4H-SiC(0001), with two interfaces", "formula": "C120H24N80Si174", "method": "Quenched from the melt with the learned potential PET-MAD, and partly relaxed in r²SCAN with the channel's inner planes held. The barriers use this stack's line-up, HSE06 edges for the channel, and dielectric-dependent PBE0 edges for the vibrating glass. The channel is two mirrored halves, whose backs are capped with hydrogen and face each other across a gap.", "check_against_measurements": {"summary": "Barriers for holes were compared with 18 photoemission values from three groups, mostly of simple oxides on GaN. A change of insulator within one group's values was 0.63 eV off, against 1.03 eV for predicting no change, but among the metal oxides alone it was hardly better than predicting no change. Barriers for electrons failed the same check (1.6 eV off, no better than no change), and oxynitrides, the interface's own dipole and the other properties are unchecked.", "properties": {"barrier for holes": {"bar": "missed, with an error in a change of 0.63 eV, where 0.5 was allowed and predicting no change gives 1.03", "least_change_taken_as_resolved": "0.65 eV"}}, "failed": {"barrier for electrons": "an error in a change of 1.63 eV, against a bar of 0.50 and 1.60 for predicting no change"}}, "known_limit": "Against 12 measured cases on GaN and SiC, ten of this method's conduction edges were within about 0.8 eV, as often high as low. MgO's was about 3 eV too low, and that of an oxide of Al and Ti 1.5 eV too high. So a change in the barrier for electrons between insulators was no better than predicting none.", "caveats": ["By our own rule, a cell is partly crystallised if its cations' strongest Bragg peak is over half a perfect crystal's. Glassy ones have 0.15 to 0.4 of it, and some lie between.", "The hybrid's gaps of these glasses can miss those of real films by about 2 eV either way. Silica's is 9.9 eV against a measured 8.9 (Afanas'ev and Stesmans, 2000), and MgO's barriers on GaN are 2.3 eV for holes and 0.1 for electrons, against a measured 1.2 and 2.8 (Supardan and colleagues, 2019)."], "quench_ps": 13.8, "partly_crystallised": false, "strongest_bragg_peak_of_the_cations": 0.211, "barriers_ev": {"electrons": 1.114, "holes": 0.404}, "r2scan_gap_at_one_k_point_ev": 1.827, "largest_force_left_ev_angstrom": 0.121, "structure_from_learned_potential": {"lattice_angstrom": [[9.228, 5.328, 0.0], [-9.228, 5.328, 0.0], [0.0, 0.0, 44.857]], "sites_fractional": [["Si", 0.9979, 0.5042, 0.6128], ["Si", 0.1604, 0.8407, 0.6093], ["Si", 0.9924, 0.0053, 0.6092], ["Si", 0.1592, 0.3284, 0.6119], ["Si", 0.3264, 0.6604, 0.6103], ["Si", 0.3324, 0.1755, 0.6091], ["Si", 0.5056, 0.5023, 0.6119], ["Si", 0.6581, 0.8285, 0.6135], ["Si", 0.4916, 0.0003, 0.6108], ["Si", 0.6623, 0.331, 0.6137], ["Si", 0.8356, 0.6752, 0.6116], ["Si", 0.827, 0.1721, 0.6118], ["C", 0.1632, 0.6702, 0.5976], ["C", 0.3294, 0.0044, 0.5956], ["C", 0.1624, 0.168, 0.5963], ["C", 0.3317, 0.4947, 0.5976], ["C", 0.4949, 0.8318, 0.5984], ["C", 0.5023, 0.3372, 0.5968], ["C", 0.6666, 0.6697, 0.5973], ["C", 0.8228, 0.0009, 0.5978], ["C", 0.6616, 0.1677, 0.5976], ["C", 0.83, 0.5018, 0.5996], ["C", 0.9946, 0.8374, 0.5955], ["C", 0.9969, 0.3367, 0.5972], ["Si", 0.166, 0.667, 0.5551], ["Si", 0.3328, 0.0008, 0.5542], ["Si", 0.166, 0.1672, 0.5544], ["Si", 0.333, 0.4982, 0.5552], ["Si", 0.4997, 0.8331, 0.5554], ["Si", 0.5011, 0.3343, 0.5548], ["Si", 0.6667, 0.6674, 0.5551], ["Si", 0.8306, 0.9997, 0.5552], ["Si", 0.6661, 0.1672, 0.5552], ["Si", 0.8325, 0.4999, 0.5559], ["Si", 0.9988, 0.8338, 0.5541], ["Si", 0.9996, 0.3342, 0.5552], ["C", 0.1667, 0.5, 0.5409], ["C", 0.3333, 0.8333, 0.5409], ["C", 0.1667, 1.0, 0.5409], ["C", 0.3333, 0.3333, 0.5409], ["C", 0.5, 0.6667, 0.5409], ["C", 0.5, 0.1667, 0.5409], ["C", 0.6667, 0.5, 0.5409], ["C", 0.8333, 0.8333, 0.5409], ["C", 0.6667, 1.0, 0.5409], ["C", 0.8333, 0.3333, 0.5409], ["C", 0.0, 0.6667, 0.5409], ["C", 0.0, 0.1667, 0.5409], ["Si", 0.1667, 0.5, 0.4987], ["Si", 0.3333, 0.8333, 0.4987], ["Si", 0.1667, 1.0, 0.4987], ["Si", 0.3333, 0.3333, 0.4987], ["Si", 0.5, 0.6667, 0.4987], ["Si", 0.5, 0.1667, 0.4987], ["Si", 0.6667, 0.5, 0.4987], ["Si", 0.8333, 0.8333, 0.4987], ["Si", 0.6667, 1.0, 0.4987], ["Si", 0.8333, 0.3333, 0.4987], ["Si", 0.0, 0.6667, 0.4987], ["Si", 0.0, 0.1667, 0.4987], ["C", 0.1667, 0.6667, 0.4846], ["C", 0.3333, 0.0, 0.4846], ["C", 0.1667, 0.1667, 0.4846], ["C", 0.3333, 0.5, 0.4846], ["C", 0.5, 0.8333, 0.4846], ["C", 0.5, 0.3333, 0.4846], ["C", 0.6667, 0.6667, 0.4846], ["C", 0.8333, 0.0, 0.4846], ["C", 0.6667, 0.1667, 0.4846], ["C", 0.8333, 0.5, 0.4846], ["C", 0.0, 0.8333, 0.4846], ["C", 0.0, 0.3333, 0.4846], ["Si", 0.1667, 0.6667, 0.4425], ["Si", 0.3333, 0.0, 0.4425], ["Si", 0.1667, 0.1667, 0.4425], ["Si", 0.3333, 0.5, 0.4425], ["Si", 0.5, 0.8333, 0.4425], ["Si", 0.5, 0.3333, 0.4425], ["Si", 0.6667, 0.6667, 0.4425], ["Si", 0.8333, 0.0, 0.4425], ["Si", 0.6667, 0.1667, 0.4425], ["Si", 0.8333, 0.5, 0.4425], ["Si", 0.0, 0.8333, 0.4425], ["Si", 0.0, 0.3333, 0.4425], ["C", 1.0, 0.5, 0.4286], ["C", 0.1667, 0.8333, 0.4286], ["C", 0.0, 0.0, 0.4286], ["C", 0.1667, 0.3333, 0.4286], ["C", 0.3333, 0.6667, 0.4286], ["C", 0.3333, 0.1667, 0.4286], ["C", 0.5, 0.5, 0.4286], ["C", 0.6667, 0.8333, 0.4286], ["C", 0.5, 1.0, 0.4286], ["C", 0.6667, 0.3333, 0.4286], ["C", 0.8333, 0.6667, 0.4286], ["C", 0.8333, 0.1667, 0.4286], ["Si", 1.0, 0.5, 0.3864], ["Si", 0.1667, 0.8333, 0.3864], ["Si", 0.0, 0.0, 0.3864], ["Si", 0.1667, 0.3333, 0.3864], ["Si", 0.3333, 0.6667, 0.3864], ["Si", 0.3333, 0.1667, 0.3864], ["Si", 0.5, 0.5, 0.3864], ["Si", 0.6667, 0.8333, 0.3864], ["Si", 0.5, 1.0, 0.3864], ["Si", 0.6667, 0.3333, 0.3864], ["Si", 0.8333, 0.6667, 0.3864], ["Si", 0.8333, 0.1667, 0.3864], ["C", 0.1667, 0.6667, 0.3723], ["C", 0.3333, 0.0, 0.3723], ["C", 0.1667, 0.1667, 0.3723], ["C", 0.3333, 0.5, 0.3723], ["C", 0.5, 0.8333, 0.3723], ["C", 0.5, 0.3333, 0.3723], ["C", 0.6667, 0.6667, 0.3723], ["C", 0.8333, 0.0, 0.3723], ["C", 0.6667, 0.1667, 0.3723], ["C", 0.8333, 0.5, 0.3723], ["C", 0.0, 0.8333, 0.3723], ["C", 0.0, 0.3333, 0.3723], ["H", 0.1667, 0.6667, 0.3485], ["H", 0.3333, 0.0, 0.3485], ["H", 0.1667, 0.1667, 0.3485], ["H", 0.3333, 0.5, 0.3485], ["H", 0.5, 0.8333, 0.3485], ["H", 0.5, 0.3333, 0.3485], ["H", 0.6667, 0.6667, 0.3485], ["H", 0.8333, 0.0, 0.3485], ["H", 0.6667, 0.1667, 0.3485], ["H", 0.8333, 0.5, 0.3485], ["H", 0.0, 0.8333, 0.3485], ["H", 0.0, 0.3333, 0.3485], ["Si", 0.0028, 0.5059, 0.9993], ["Si", 0.1673, 0.8391, 0.9999], ["Si", 0.9982, 0.0037, 0.002], ["Si", 0.1844, 0.3427, 0.9979], ["Si", 0.3399, 0.6729, 0.9973], ["Si", 0.3319, 0.1631, 0.0026], ["Si", 0.5081, 0.5001, 0.9995], ["Si", 0.6711, 0.8393, 0.9991], ["Si", 0.5081, 0.0074, 0.9988], ["Si", 0.6691, 0.3336, 0.0031], ["Si", 0.839, 0.6687, 0.9999], ["Si", 0.8431, 0.1752, 0.0009], ["C", 0.1711, 0.6717, 0.0124], ["C", 0.338, 0.9998, 0.014], ["C", 0.1677, 0.1711, 0.0149], ["C", 0.343, 0.5083, 0.0131], ["C", 0.5029, 0.8375, 0.0127], ["C", 0.5001, 0.3321, 0.0155], ["C", 0.6713, 0.6706, 0.0126], ["C", 0.8338, 0.0045, 0.0147], ["C", 0.6728, 0.1689, 0.0148], ["C", 0.8366, 0.5023, 0.0154], ["C", 0.0009, 0.8368, 0.015], ["C", 0.0116, 0.3412, 0.0121], ["Si", 0.1676, 0.6677, 0.0553], ["Si", 0.3343, 0.9994, 0.0562], ["Si", 0.1667, 0.1681, 0.0565], ["Si", 0.335, 0.5017, 0.0556], ["Si", 0.4999, 0.8337, 0.0555], ["Si", 0.4997, 0.3333, 0.0569], ["Si", 0.6672, 0.6673, 0.0555], ["Si", 0.833, 0.0005, 0.0565], ["Si", 0.6674, 0.1664, 0.0566], ["Si", 0.8343, 0.5008, 0.0567], ["Si", 0.9999, 0.8335, 0.0565], ["Si", 0.0027, 0.335, 0.0555], ["C", 0.1667, 0.5, 0.07], ["C", 0.3333, 0.8333, 0.07], ["C", 0.1667, 1.0, 0.07], ["C", 0.3333, 0.3333, 0.07], ["C", 0.5, 0.6667, 0.07], ["C", 0.5, 0.1667, 0.07], ["C", 0.6667, 0.5, 0.07], ["C", 0.8333, 0.8333, 0.07], ["C", 0.6667, 1.0, 0.07], ["C", 0.8333, 0.3333, 0.07], ["C", 0.0, 0.6667, 0.07], ["C", 0.0, 0.1667, 0.07], ["Si", 0.1667, 0.5, 0.1123], ["Si", 0.3333, 0.8333, 0.1123], ["Si", 0.1667, 1.0, 0.1123], ["Si", 0.3333, 0.3333, 0.1123], ["Si", 0.5, 0.6667, 0.1123], ["Si", 0.5, 0.1667, 0.1123], ["Si", 0.6667, 0.5, 0.1123], ["Si", 0.8333, 0.8333, 0.1123], ["Si", 0.6667, 1.0, 0.1123], ["Si", 0.8333, 0.3333, 0.1123], ["Si", 0.0, 0.6667, 0.1123], ["Si", 0.0, 0.1667, 0.1123], ["C", 0.1667, 0.6667, 0.1263], ["C", 0.3333, 0.0, 0.1263], ["C", 0.1667, 0.1667, 0.1263], ["C", 0.3333, 0.5, 0.1263], ["C", 0.5, 0.8333, 0.1263], ["C", 0.5, 0.3333, 0.1263], ["C", 0.6667, 0.6667, 0.1263], ["C", 0.8333, 0.0, 0.1263], ["C", 0.6667, 0.1667, 0.1263], ["C", 0.8333, 0.5, 0.1263], ["C", 0.0, 0.8333, 0.1263], ["C", 0.0, 0.3333, 0.1263], ["Si", 0.1667, 0.6667, 0.1684], ["Si", 0.3333, 0.0, 0.1684], ["Si", 0.1667, 0.1667, 0.1684], ["Si", 0.3333, 0.5, 0.1684], ["Si", 0.5, 0.8333, 0.1684], ["Si", 0.5, 0.3333, 0.1684], ["Si", 0.6667, 0.6667, 0.1684], ["Si", 0.8333, 0.0, 0.1684], ["Si", 0.6667, 0.1667, 0.1684], ["Si", 0.8333, 0.5, 0.1684], ["Si", 0.0, 0.8333, 0.1684], ["Si", 0.0, 0.3333, 0.1684], ["C", 1.0, 0.5, 0.1823], ["C", 0.1667, 0.8333, 0.1823], ["C", 0.0, 0.0, 0.1823], ["C", 0.1667, 0.3333, 0.1823], ["C", 0.3333, 0.6667, 0.1823], ["C", 0.3333, 0.1667, 0.1823], ["C", 0.5, 0.5, 0.1823], ["C", 0.6667, 0.8333, 0.1823], ["C", 0.5, 1.0, 0.1823], ["C", 0.6667, 0.3333, 0.1823], ["C", 0.8333, 0.6667, 0.1823], ["C", 0.8333, 0.1667, 0.1823], ["Si", 1.0, 0.5, 0.2245], ["Si", 0.1667, 0.8333, 0.2245], ["Si", 0.0, 0.0, 0.2245], ["Si", 0.1667, 0.3333, 0.2245], ["Si", 0.3333, 0.6667, 0.2245], ["Si", 0.3333, 0.1667, 0.2245], ["Si", 0.5, 0.5, 0.2245], ["Si", 0.6667, 0.8333, 0.2245], ["Si", 0.5, 1.0, 0.2245], ["Si", 0.6667, 0.3333, 0.2245], ["Si", 0.8333, 0.6667, 0.2245], ["Si", 0.8333, 0.1667, 0.2245], ["C", 0.1667, 0.6667, 0.2386], ["C", 0.3333, 0.0, 0.2386], ["C", 0.1667, 0.1667, 0.2386], ["C", 0.3333, 0.5, 0.2386], ["C", 0.5, 0.8333, 0.2386], ["C", 0.5, 0.3333, 0.2386], ["C", 0.6667, 0.6667, 0.2386], ["C", 0.8333, 0.0, 0.2386], ["C", 0.6667, 0.1667, 0.2386], ["C", 0.8333, 0.5, 0.2386], ["C", 0.0, 0.8333, 0.2386], ["C", 0.0, 0.3333, 0.2386], ["H", 0.1667, 0.6667, 0.2624], ["H", 0.3333, 0.0, 0.2624], ["H", 0.1667, 0.1667, 0.2624], ["H", 0.3333, 0.5, 0.2624], ["H", 0.5, 0.8333, 0.2624], ["H", 0.5, 0.3333, 0.2624], ["H", 0.6667, 0.6667, 0.2624], ["H", 0.8333, 0.0, 0.2624], ["H", 0.6667, 0.1667, 0.2624], ["H", 0.8333, 0.5, 0.2624], ["H", 0.0, 0.8333, 0.2624], ["H", 0.0, 0.3333, 0.2624], ["N", 0.7918, 0.2884, 0.9168], ["Si", 0.3066, 0.1199, 0.8936], ["Si", 0.3752, 0.2851, 0.7372], ["N", 0.9878, 0.0062, 0.9633], ["N", 0.4972, 0.9922, 0.7745], ["N", 0.303, 0.1455, 0.965], ["N", 0.8089, 0.6134, 0.855], ["N", 0.1454, 0.0574, 0.9139], ["N", 0.4037, 0.1919, 0.7641], ["N", 0.6483, 0.8687, 0.7297], ["N", 0.4198, 0.554, 0.9097], ["Si", 0.6887, 0.6645, 0.6657], ["Si", 0.8384, 0.3414, 0.7416], ["N", 0.7062, 0.6533, 0.705], ["Si", 0.7564, 0.3992, 0.7961], ["N", 0.8435, 0.0079, 0.908], ["N", 0.0086, 0.4879, 0.7534], ["Si", 0.9507, 0.5806, 0.8459], ["N", 0.5407, 0.8792, 0.9072], ["Si", 0.2075, 0.2829, 0.8525], ["Si", 0.6396, 0.4762, 0.8451], ["N", 0.3327, 0.0046, 0.6949], ["N", 0.7158, 0.8341, 0.856], ["Si", 0.8262, 0.8588, 0.7848], ["N", 0.4037, 0.2849, 0.9129], ["Si", 0.5294, 0.1694, 0.7818], ["N", 0.6797, 0.8677, 0.9603], ["Si", 0.7748, 0.3991, 0.8904], ["Si", 0.0092, 0.683, 0.9447], ["Si", 0.6861, 0.0579, 0.7824], ["N", 0.6489, 0.1032, 0.6977], ["Si", 0.4593, 0.7064, 0.6701], ["Si", 0.4633, 0.7533, 0.7229], ["N", 0.4652, 0.3451, 0.7029], ["N", 0.6516, 0.3285, 0.861], ["Si", 0.5197, 0.8522, 0.9447], ["Si", 0.4092, 0.5876, 0.8716], ["Si", 0.0937, 0.8353, 0.812], ["N", 0.9174, 0.8264, 0.8123], ["N", 0.0437, 0.2106, 0.8712], ["N", 0.0449, 0.9243, 0.6992], ["Si", 0.0229, 0.0447, 0.7224], ["N", 0.8315, 0.1845, 0.6507], ["N", 0.5159, 0.5046, 0.864], ["N", 0.3461, 0.1901, 0.6479], ["N", 0.132, 0.3138, 0.6513], ["N", 0.9221, 0.5176, 0.8098], ["N", 0.1389, 0.8466, 0.962], ["Si", 0.6936, 0.9448, 0.8831], ["N", 0.2163, 0.9128, 0.7476], ["Si", 0.0749, 0.559, 0.7888], ["N", 0.4391, 0.754, 0.8551], ["Si", 0.0693, 0.3916, 0.8789], ["N", 0.1703, 0.4888, 0.8002], ["N", 0.4659, 0.1539, 0.8196], ["Si", 0.3628, 0.3104, 0.9489], ["Si", 0.0078, 0.0506, 0.8905], ["N", 0.6986, 0.3406, 0.7613], ["N", 0.3148, 0.6212, 0.6477], ["Si", 0.1419, 0.0055, 0.9496], ["N", 0.1846, 0.1603, 0.7399], ["N", 0.5233, 0.4661, 0.9615], ["N", 0.018, 0.509, 0.6511], ["Si", 0.3052, 0.48, 0.8112], ["N", 0.0373, 0.7078, 0.9089], ["Si", 0.528, 0.5208, 0.7152], ["N", 0.7954, 0.1555, 0.7516], ["Si", 0.8559, 0.7955, 0.8493], ["N", 0.6284, 0.7821, 0.6526], ["N", 0.0044, 0.5172, 0.9606], ["N", 0.5365, 0.0186, 0.9593], ["N", 0.2389, 0.4593, 0.8595], ["N", 0.1496, 0.8796, 0.6466], ["N", 0.8536, 0.7123, 0.6506], ["Si", 0.4451, 0.9046, 0.8776], ["N", 0.9809, 0.0155, 0.6476], ["N", 0.9447, 0.451, 0.8707], ["Si", 0.314, 0.8484, 0.7669], ["Si", 0.1084, 0.8288, 0.8819], ["Si", 0.8419, 0.007, 0.9464], ["Si", 0.7453, 0.2524, 0.6746], ["Si", 0.3134, 0.1638, 0.8227], ["N", 0.7114, 0.2078, 0.8074], ["N", 0.319, 0.7117, 0.7465], ["N", 0.0844, 0.69, 0.708], ["N", 0.5452, 0.5004, 0.6507], ["N", 0.6483, 0.3127, 0.6536], ["N", 0.9235, 0.1044, 0.7018], ["Si", 0.1628, 0.4798, 0.6633], ["Si", 0.4811, 0.9875, 0.6849], ["N", 0.1105, 0.4313, 0.9165], ["N", 0.4322, 0.8196, 0.6918], ["N", 0.2393, 0.3684, 0.9594], ["N", 0.1898, 0.0174, 0.8019], ["N", 0.28, 0.3088, 0.8167], ["Si", 0.5804, 0.7883, 0.8274], ["Si", 0.6836, 0.189, 0.9477], ["N", 0.1316, 0.485, 0.6997], ["N", 0.4409, 0.605, 0.7022], ["N", 0.4899, 0.6147, 0.8089], ["N", 0.6734, 0.3265, 0.9649], ["Si", 0.4972, 0.3304, 0.6655], ["Si", 0.0008, 0.879, 0.6625], ["Si", 0.9692, 0.1559, 0.6643], ["N", 0.3127, 0.9561, 0.8861], ["N", 0.2759, 0.1707, 0.86], ["Si", 0.5182, 0.4596, 0.9007], ["N", 0.0962, 0.7541, 0.8466], ["N", 0.9082, 0.9273, 0.7497], ["N", 0.6315, 0.4557, 0.807], ["Si", 0.6116, 0.1737, 0.8404], ["N", 0.8405, 0.3802, 0.7026], ["N", 0.3635, 0.6858, 0.9575], ["Si", 0.7524, 0.053, 0.7193], ["Si", 0.1511, 0.5928, 0.729], ["Si", 0.2268, 0.0583, 0.7646], ["N", 0.9965, 0.9064, 0.8718], ["Si", 0.2837, 0.5189, 0.9358], ["Si", 0.5724, 0.5472, 0.7829], ["Si", 0.7497, 0.7809, 0.7335], ["N", 0.6888, 0.4828, 0.9112], ["N", 0.7044, 0.9197, 0.7993], ["N", 0.8389, 0.6439, 0.9616], ["N", 0.7112, 0.6954, 0.7674], ["Si", 0.3108, 0.0211, 0.6579], ["Si", 0.6894, 0.4863, 0.9491], ["Si", 0.9936, 0.5302, 0.6879], ["Si", 0.9558, 0.368, 0.9379], ["N", 0.4563, 0.9995, 0.6475], ["Si", 0.1699, 0.8751, 0.7112], ["N", 0.8497, 0.184, 0.9602], ["N", 0.1696, 0.7495, 0.7915], ["N", 0.4666, 0.4638, 0.7515], ["N", 0.6108, 0.0399, 0.8628]]}, "structure_after_r2scan": {"lattice_angstrom": [[9.228, 5.328, 0.0], [-9.228, 5.328, 0.0], [0.0, 0.0, 44.857]], "sites_fractional": [["Si", 0.0006, 0.5016, 0.6123], ["Si", 0.1627, 0.8382, 0.6091], ["Si", 0.9948, 0.0023, 0.6091], ["Si", 0.1607, 0.3254, 0.611], ["Si", 0.329, 0.6583, 0.61], ["Si", 0.3344, 0.1727, 0.6091], ["Si", 0.5071, 0.4991, 0.6117], ["Si", 0.6599, 0.8252, 0.6132], ["Si", 0.4935, 0.9972, 0.6105], ["Si", 0.6649, 0.3281, 0.6132], ["Si", 0.8373, 0.6723, 0.6112], ["Si", 0.8298, 0.1687, 0.6113], ["C", 0.1655, 0.6684, 0.5973], ["C", 0.3315, 0.0023, 0.5954], ["C", 0.1644, 0.1651, 0.596], ["C", 0.3334, 0.4927, 0.5971], ["C", 0.497, 0.8296, 0.5981], ["C", 0.5038, 0.3345, 0.5966], ["C", 0.6681, 0.6668, 0.597], ["C", 0.8253, 0.9981, 0.5976], ["C", 0.6636, 0.1646, 0.5973], ["C", 0.8319, 0.4996, 0.5994], ["C", 0.9965, 0.835, 0.5953], ["C", 0.9985, 0.3343, 0.5966], ["Si", 0.1664, 0.6668, 0.555], ["Si", 0.333, 0.0004, 0.5542], ["Si", 0.1663, 0.1666, 0.5543], ["Si", 0.3334, 0.4977, 0.555], ["Si", 0.5, 0.8327, 0.5553], ["Si", 0.5012, 0.3338, 0.5547], ["Si", 0.667, 0.6668, 0.555], ["Si", 0.8308, 0.9991, 0.5552], ["Si", 0.6663, 0.1666, 0.5551], ["Si", 0.8328, 0.4995, 0.5558], ["Si", 0.9989, 0.8334, 0.5541], ["Si", 0.9998, 0.3337, 0.555], ["C", 0.1667, 0.5, 0.5409], ["C", 0.3333, 0.8333, 0.5409], ["C", 0.1667, 1.0, 0.5409], ["C", 0.3333, 0.3333, 0.5409], ["C", 0.5, 0.6667, 0.5409], ["C", 0.5, 0.1667, 0.5409], ["C", 0.6667, 0.5, 0.5409], ["C", 0.8333, 0.8333, 0.5409], ["C", 0.6667, 1.0, 0.5409], ["C", 0.8333, 0.3333, 0.5409], ["C", 0.0, 0.6667, 0.5409], ["C", 0.0, 0.1667, 0.5409], ["Si", 0.1667, 0.5, 0.4987], ["Si", 0.3333, 0.8333, 0.4987], ["Si", 0.1667, 1.0, 0.4987], ["Si", 0.3333, 0.3333, 0.4987], ["Si", 0.5, 0.6667, 0.4987], ["Si", 0.5, 0.1667, 0.4987], ["Si", 0.6667, 0.5, 0.4987], ["Si", 0.8333, 0.8333, 0.4987], ["Si", 0.6667, 1.0, 0.4987], ["Si", 0.8333, 0.3333, 0.4987], ["Si", 0.0, 0.6667, 0.4987], ["Si", 0.0, 0.1667, 0.4987], ["C", 0.1667, 0.6667, 0.4846], ["C", 0.3333, 0.0, 0.4846], ["C", 0.1667, 0.1667, 0.4846], ["C", 0.3333, 0.5, 0.4846], ["C", 0.5, 0.8333, 0.4846], ["C", 0.5, 0.3333, 0.4846], ["C", 0.6667, 0.6667, 0.4846], ["C", 0.8333, 0.0, 0.4846], ["C", 0.6667, 0.1667, 0.4846], ["C", 0.8333, 0.5, 0.4846], ["C", 0.0, 0.8333, 0.4846], ["C", 0.0, 0.3333, 0.4846], ["Si", 0.1667, 0.6667, 0.4425], ["Si", 0.3333, 0.0, 0.4425], ["Si", 0.1667, 0.1667, 0.4425], ["Si", 0.3333, 0.5, 0.4425], ["Si", 0.5, 0.8333, 0.4425], ["Si", 0.5, 0.3333, 0.4425], ["Si", 0.6667, 0.6667, 0.4425], ["Si", 0.8333, 0.0, 0.4425], ["Si", 0.6667, 0.1667, 0.4425], ["Si", 0.8333, 0.5, 0.4425], ["Si", 0.0, 0.8333, 0.4425], ["Si", 0.0, 0.3333, 0.4425], ["C", 1.0, 0.5, 0.4286], ["C", 0.1667, 0.8333, 0.4286], ["C", 0.0, 0.0, 0.4286], ["C", 0.1667, 0.3333, 0.4286], ["C", 0.3333, 0.6667, 0.4286], ["C", 0.3333, 0.1667, 0.4286], ["C", 0.5, 0.5, 0.4286], ["C", 0.6667, 0.8333, 0.4286], ["C", 0.5, 1.0, 0.4286], ["C", 0.6667, 0.3333, 0.4286], ["C", 0.8333, 0.6667, 0.4286], ["C", 0.8333, 0.1667, 0.4286], ["Si", 1.0, 0.5, 0.3864], ["Si", 0.1667, 0.8333, 0.3864], ["Si", 0.0, 0.0, 0.3864], ["Si", 0.1667, 0.3333, 0.3864], ["Si", 0.3333, 0.6667, 0.3864], ["Si", 0.3333, 0.1667, 0.3864], ["Si", 0.5, 0.5, 0.3864], ["Si", 0.6667, 0.8333, 0.3864], ["Si", 0.5, 1.0, 0.3864], ["Si", 0.6667, 0.3333, 0.3864], ["Si", 0.8333, 0.6667, 0.3864], ["Si", 0.8333, 0.1667, 0.3864], ["C", 0.1667, 0.6667, 0.3723], ["C", 0.3333, 0.0, 0.3723], ["C", 0.1667, 0.1667, 0.3723], ["C", 0.3333, 0.5, 0.3723], ["C", 0.5, 0.8333, 0.3723], ["C", 0.5, 0.3333, 0.3723], ["C", 0.6667, 0.6667, 0.3723], ["C", 0.8333, 0.0, 0.3723], ["C", 0.6667, 0.1667, 0.3723], ["C", 0.8333, 0.5, 0.3723], ["C", 0.0, 0.8333, 0.3723], ["C", 0.0, 0.3333, 0.3723], ["H", 0.1667, 0.6667, 0.3485], ["H", 0.3333, 0.0, 0.3485], ["H", 0.1667, 0.1667, 0.3485], ["H", 0.3333, 0.5, 0.3485], ["H", 0.5, 0.8333, 0.3485], ["H", 0.5, 0.3333, 0.3485], ["H", 0.6667, 0.6667, 0.3485], ["H", 0.8333, 0.0, 0.3485], ["H", 0.6667, 0.1667, 0.3485], ["H", 0.8333, 0.5, 0.3485], ["H", 0.0, 0.8333, 0.3485], ["H", 0.0, 0.3333, 0.3485], ["Si", 1.0, 0.5019, 0.9993], ["Si", 0.1644, 0.8352, 0.9998], ["Si", 0.9956, 0.0004, 0.002], ["Si", 0.1819, 0.3388, 0.9979], ["Si", 0.3374, 0.6692, 0.9973], ["Si", 0.329, 0.1592, 0.0025], ["Si", 0.5055, 0.4965, 0.9993], ["Si", 0.6685, 0.8358, 0.999], ["Si", 0.505, 0.0036, 0.9987], ["Si", 0.6666, 0.3302, 0.0029], ["Si", 0.8364, 0.665, 0.9996], ["Si", 0.8405, 0.1712, 0.0009], ["C", 0.1688, 0.6683, 0.0123], ["C", 0.3357, 0.9966, 0.014], ["C", 0.1657, 0.1678, 0.0149], ["C", 0.3407, 0.5053, 0.0131], ["C", 0.5009, 0.8345, 0.0127], ["C", 0.4979, 0.3291, 0.0154], ["C", 0.6693, 0.6678, 0.0124], ["C", 0.8315, 0.0013, 0.0148], ["C", 0.6705, 0.1657, 0.0147], ["C", 0.8344, 0.4993, 0.0154], ["C", 0.9989, 0.8338, 0.0149], ["C", 0.009, 0.3375, 0.0122], ["Si", 0.1673, 0.6671, 0.0553], ["Si", 0.3339, 0.9987, 0.0561], ["Si", 0.1663, 0.1676, 0.0565], ["Si", 0.3348, 0.5012, 0.0555], ["Si", 0.4995, 0.8331, 0.0555], ["Si", 0.4992, 0.3326, 0.0568], ["Si", 0.6669, 0.6667, 0.0555], ["Si", 0.8326, 0.0, 0.0566], ["Si", 0.667, 0.1659, 0.0566], ["Si", 0.8339, 0.5003, 0.0566], ["Si", 0.9993, 0.8328, 0.0564], ["Si", 0.0022, 0.3343, 0.0555], ["C", 0.1667, 0.5, 0.07], ["C", 0.3333, 0.8333, 0.07], ["C", 0.1667, 1.0, 0.07], ["C", 0.3333, 0.3333, 0.07], ["C", 0.5, 0.6667, 0.07], ["C", 0.5, 0.1667, 0.07], ["C", 0.6667, 0.5, 0.07], ["C", 0.8333, 0.8333, 0.07], ["C", 0.6667, 1.0, 0.07], ["C", 0.8333, 0.3333, 0.07], ["C", 0.0, 0.6667, 0.07], ["C", 0.0, 0.1667, 0.07], ["Si", 0.1667, 0.5, 0.1123], ["Si", 0.3333, 0.8333, 0.1123], ["Si", 0.1667, 1.0, 0.1123], ["Si", 0.3333, 0.3333, 0.1123], ["Si", 0.5, 0.6667, 0.1123], ["Si", 0.5, 0.1667, 0.1123], ["Si", 0.6667, 0.5, 0.1123], ["Si", 0.8333, 0.8333, 0.1123], ["Si", 0.6667, 1.0, 0.1123], ["Si", 0.8333, 0.3333, 0.1123], ["Si", 0.0, 0.6667, 0.1123], ["Si", 0.0, 0.1667, 0.1123], ["C", 0.1667, 0.6667, 0.1263], ["C", 0.3333, 0.0, 0.1263], ["C", 0.1667, 0.1667, 0.1263], ["C", 0.3333, 0.5, 0.1263], ["C", 0.5, 0.8333, 0.1263], ["C", 0.5, 0.3333, 0.1263], ["C", 0.6667, 0.6667, 0.1263], ["C", 0.8333, 0.0, 0.1263], ["C", 0.6667, 0.1667, 0.1263], ["C", 0.8333, 0.5, 0.1263], ["C", 0.0, 0.8333, 0.1263], ["C", 0.0, 0.3333, 0.1263], ["Si", 0.1667, 0.6667, 0.1684], ["Si", 0.3333, 0.0, 0.1684], ["Si", 0.1667, 0.1667, 0.1684], ["Si", 0.3333, 0.5, 0.1684], ["Si", 0.5, 0.8333, 0.1684], ["Si", 0.5, 0.3333, 0.1684], ["Si", 0.6667, 0.6667, 0.1684], ["Si", 0.8333, 0.0, 0.1684], ["Si", 0.6667, 0.1667, 0.1684], ["Si", 0.8333, 0.5, 0.1684], ["Si", 0.0, 0.8333, 0.1684], ["Si", 0.0, 0.3333, 0.1684], ["C", 1.0, 0.5, 0.1823], ["C", 0.1667, 0.8333, 0.1823], ["C", 0.0, 0.0, 0.1823], ["C", 0.1667, 0.3333, 0.1823], ["C", 0.3333, 0.6667, 0.1823], ["C", 0.3333, 0.1667, 0.1823], ["C", 0.5, 0.5, 0.1823], ["C", 0.6667, 0.8333, 0.1823], ["C", 0.5, 1.0, 0.1823], ["C", 0.6667, 0.3333, 0.1823], ["C", 0.8333, 0.6667, 0.1823], ["C", 0.8333, 0.1667, 0.1823], ["Si", 1.0, 0.5, 0.2245], ["Si", 0.1667, 0.8333, 0.2245], ["Si", 0.0, 0.0, 0.2245], ["Si", 0.1667, 0.3333, 0.2245], ["Si", 0.3333, 0.6667, 0.2245], ["Si", 0.3333, 0.1667, 0.2245], ["Si", 0.5, 0.5, 0.2245], ["Si", 0.6667, 0.8333, 0.2245], ["Si", 0.5, 1.0, 0.2245], ["Si", 0.6667, 0.3333, 0.2245], ["Si", 0.8333, 0.6667, 0.2245], ["Si", 0.8333, 0.1667, 0.2245], ["C", 0.1667, 0.6667, 0.2386], ["C", 0.3333, 0.0, 0.2386], ["C", 0.1667, 0.1667, 0.2386], ["C", 0.3333, 0.5, 0.2386], ["C", 0.5, 0.8333, 0.2386], ["C", 0.5, 0.3333, 0.2386], ["C", 0.6667, 0.6667, 0.2386], ["C", 0.8333, 0.0, 0.2386], ["C", 0.6667, 0.1667, 0.2386], ["C", 0.8333, 0.5, 0.2386], ["C", 0.0, 0.8333, 0.2386], ["C", 0.0, 0.3333, 0.2386], ["H", 0.1667, 0.6667, 0.2624], ["H", 0.3333, 0.0, 0.2624], ["H", 0.1667, 0.1667, 0.2624], ["H", 0.3333, 0.5, 0.2624], ["H", 0.5, 0.8333, 0.2624], ["H", 0.5, 0.3333, 0.2624], ["H", 0.6667, 0.6667, 0.2624], ["H", 0.8333, 0.0, 0.2624], ["H", 0.6667, 0.1667, 0.2624], ["H", 0.8333, 0.5, 0.2624], ["H", 0.0, 0.8333, 0.2624], ["H", 0.0, 0.3333, 0.2624], ["N", 0.7866, 0.2815, 0.917], ["Si", 0.2984, 0.1115, 0.8939], ["Si", 0.3882, 0.2744, 0.7379], ["N", 0.9834, 0.001, 0.9634], ["N", 0.4826, 0.9627, 0.7775], ["N", 0.2982, 0.1392, 0.9648], ["N", 0.8032, 0.6026, 0.8541], ["N", 0.1386, 0.049, 0.9141], ["N", 0.4123, 0.1794, 0.7659], ["N", 0.6532, 0.8647, 0.729], ["N", 0.4142, 0.5463, 0.9094], ["Si", 0.6911, 0.6598, 0.6656], ["Si", 0.846, 0.3469, 0.7404], ["N", 0.7099, 0.6483, 0.7049], ["Si", 0.7487, 0.3944, 0.7925], ["N", 0.8379, 0.9972, 0.9081], ["N", 0.0221, 0.4754, 0.7526], ["Si", 0.9439, 0.5666, 0.8452], ["N", 0.5351, 0.8713, 0.9069], ["Si", 0.1968, 0.277, 0.8524], ["Si", 0.6335, 0.4661, 0.8446], ["N", 0.3351, 0.9977, 0.6948], ["N", 0.7114, 0.8256, 0.8555], ["Si", 0.8266, 0.8544, 0.7848], ["N", 0.3981, 0.2775, 0.9128], ["Si", 0.4964, 0.1229, 0.7892], ["N", 0.6755, 0.8638, 0.9603], ["Si", 0.7696, 0.3923, 0.8905], ["Si", 0.0062, 0.6763, 0.9446], ["Si", 0.6784, 0.0459, 0.7806], ["N", 0.6532, 0.0953, 0.6963], ["Si", 0.4621, 0.701, 0.67], ["Si", 0.4683, 0.7473, 0.7227], ["N", 0.4728, 0.3378, 0.703], ["N", 0.6457, 0.3199, 0.8611], ["Si", 0.5152, 0.8467, 0.9445], ["Si", 0.4009, 0.5773, 0.8711], ["Si", 0.0867, 0.8199, 0.8115], ["N", 0.9138, 0.8171, 0.8123], ["N", 0.0307, 0.1983, 0.8707], ["N", 0.0478, 0.917, 0.6992], ["Si", 0.0288, 0.0391, 0.7225], ["N", 0.8361, 0.1794, 0.6501], ["N", 0.5098, 0.4959, 0.8636], ["N", 0.3501, 0.1861, 0.6478], ["N", 0.1349, 0.3083, 0.6502], ["N", 0.9139, 0.4968, 0.8096], ["N", 0.135, 0.8408, 0.9618], ["Si", 0.6894, 0.9348, 0.8831], ["N", 0.2204, 0.9019, 0.7476], ["Si", 0.0686, 0.5411, 0.7888], ["N", 0.4342, 0.7457, 0.8544], ["Si", 0.0605, 0.3797, 0.8797], ["N", 0.1671, 0.4754, 0.8015], ["N", 0.4399, 0.1194, 0.8252], ["Si", 0.3588, 0.3041, 0.9488], ["Si", 0.002, 0.0406, 0.8902], ["N", 0.7297, 0.3836, 0.7566], ["N", 0.3195, 0.6169, 0.6472], ["Si", 0.1369, 0.999, 0.9498], ["N", 0.1957, 0.1513, 0.7395], ["N", 0.52, 0.46, 0.9613], ["N", 0.0243, 0.5051, 0.6503], ["Si", 0.3072, 0.4668, 0.8071], ["N", 0.033, 0.6962, 0.9087], ["Si", 0.532, 0.5133, 0.7151], ["N", 0.7869, 0.1508, 0.751], ["Si", 0.8508, 0.7849, 0.8493], ["N", 0.6299, 0.7763, 0.6521], ["N", 0.0006, 0.5116, 0.9606], ["N", 0.5325, 0.0135, 0.9591], ["N", 0.2285, 0.4479, 0.8616], ["N", 0.152, 0.8771, 0.6463], ["N", 0.8558, 0.7089, 0.6501], ["Si", 0.4397, 0.8953, 0.877], ["N", 0.9835, 0.0109, 0.6475], ["N", 0.9372, 0.4404, 0.871], ["Si", 0.3054, 0.8254, 0.7673], ["Si", 0.1026, 0.8172, 0.8816], ["Si", 0.8381, 0.0013, 0.9465], ["Si", 0.7496, 0.2462, 0.6738], ["Si", 0.2969, 0.1466, 0.8246], ["N", 0.6796, 0.1954, 0.804], ["N", 0.3231, 0.699, 0.7463], ["N", 0.0921, 0.6822, 0.7075], ["N", 0.5498, 0.495, 0.6504], ["N", 0.6519, 0.3069, 0.6529], ["N", 0.9294, 0.1003, 0.702], ["Si", 0.1681, 0.4742, 0.6624], ["Si", 0.4834, 0.9809, 0.6845], ["N", 0.1038, 0.4208, 0.9172], ["N", 0.4344, 0.8131, 0.6919], ["N", 0.2378, 0.3637, 0.9597], ["N", 0.1849, 0.0035, 0.8015], ["N", 0.2746, 0.2969, 0.8168], ["Si", 0.5765, 0.78, 0.8266], ["Si", 0.6797, 0.1833, 0.948], ["N", 0.1372, 0.4774, 0.6985], ["N", 0.446, 0.599, 0.702], ["N", 0.4887, 0.6069, 0.8074], ["N", 0.6703, 0.3218, 0.9648], ["Si", 0.5029, 0.3251, 0.6653], ["Si", 0.0032, 0.8741, 0.6624], ["Si", 0.9737, 0.1518, 0.6642], ["N", 0.306, 0.9473, 0.8857], ["N", 0.2599, 0.1613, 0.861], ["Si", 0.5123, 0.4527, 0.9004], ["N", 0.0896, 0.7419, 0.8462], ["N", 0.9122, 0.9229, 0.7498], ["N", 0.6228, 0.4419, 0.8066], ["Si", 0.6027, 0.1645, 0.8417], ["N", 0.8485, 0.3734, 0.701], ["N", 0.3604, 0.6804, 0.9574], ["Si", 0.7566, 0.0499, 0.7189], ["Si", 0.1583, 0.5818, 0.7284], ["Si", 0.2302, 0.0467, 0.7645], ["N", 0.9898, 0.8941, 0.8722], ["Si", 0.2792, 0.5124, 0.9358], ["Si", 0.5764, 0.5407, 0.7823], ["Si", 0.7541, 0.7759, 0.7334], ["N", 0.6825, 0.4744, 0.9109], ["N", 0.7035, 0.9144, 0.7989], ["N", 0.8359, 0.6386, 0.9612], ["N", 0.7124, 0.6915, 0.7671], ["Si", 0.3131, 0.0168, 0.6581], ["Si", 0.6857, 0.4806, 0.9488], ["Si", 0.0001, 0.5238, 0.6871], ["Si", 0.9503, 0.3616, 0.9382], ["N", 0.457, 0.9934, 0.6473], ["Si", 0.1727, 0.8661, 0.7112], ["N", 0.8452, 0.1776, 0.9601], ["N", 0.1595, 0.7313, 0.7911], ["N", 0.4702, 0.4528, 0.7514], ["N", 0.6092, 0.0317, 0.8626]]}, "definitions": "The barrier for holes is the channel's valence edge less the insulator's, and that for electrons is the insulator's conduction edge less the channel's. By our own rule, the glass's valence edge passes over one filled level for every 20 anions, which in oxides usually puts it 0.2 to 0.7 eV under the highest, and with nitrogen can put it further. Its conduction edge passes over up to as many empty levels that are spread over fewer than ten atoms.", "run_times": ["r²SCAN and HSE06 on the channel's crystal (8 atoms): 8 s on 16 vCPUs (Intel Xeon).", "melt, quench and vibrations of the glass with PET-MAD, 6 runs (133 atoms): 1,193 to 2,616 s each on 4 vCPUs (AMD EPYC, Intel Xeon).", "r²SCAN relaxation of the glass in the DFT code, 4 runs (133 atoms): 79 to 290 s each on 16 vCPUs (AMD EPYC, Intel Xeon).", "levels of the glass in the DFT code, once with HSE06 and twice with dielectric-dependent PBE0, 4 runs (133 atoms): 159 to 554 s each on 16 vCPUs (AMD EPYC).", "r²SCAN relaxation of the glass in the DFT code, with no result, 2 runs: 426 to 489 s each on 16 vCPUs (AMD EPYC, Intel Xeon).", "melt and quench of the insulator on the channel with PET-MAD, 10 runs (302 atoms): 826 to 3,247 s each on 16 vCPUs (AMD EPYC, Intel Xeon).", "r²SCAN relaxation of the stack in the DFT code, 10 runs (398 atoms): 139 to 497 s each on 16 vCPUs (AMD EPYC, Intel Xeon)."]}